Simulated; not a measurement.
{"series": "Responses to fields and strains: Fluorite oxides with 1 Ba on cation sites and 2 Ta on cation sites, in a cell of 32 formula units, stress-free", "what_changes": "the host", "about": "These values are gathered from the members' own records, and the series may have further members that aren't given here. A pair of members is compared in the methods that have both. The methods disagree on it if two put it in opposite orders, each by more than any stated margin, and it's otherwise too close to tell if one is within that margin. Signs are counted likewise. A percentage is null where the mean size is within the margin. Agreement between methods doesn't show that they're right.", "quantities": [{"quantity": "the polar phase's mean static permittivity", "methods_and_checks": ["DFT, for one domain at 0 K, from structures that the learned potential PET-MAD proposed. Each functional has its own relaxations. Against measurements, the static permittivity of stress-free cells in r²SCAN+rVV10 had errors of −31 to +145% (8 values) in HfO2 and its alloys and −11 to +27% (6 values) in ZrO2 and its alloys."], "members": [{"member": "Hf0.5Zr0.5O2", "r²SCAN+rVV10": 24.5, "r²SCAN": 25.5, "PBEsol": 25.9, "LDA": 24.1, "HSE06": 24.6}, {"member": "HfO2", "r²SCAN+rVV10": 22.5, "r²SCAN": 23.5, "PBEsol": 23.9, "LDA": 22.5, "HSE06": 22.7}, {"member": "ZrO2", "r²SCAN+rVV10": 26.5, "r²SCAN": 27.7, "PBEsol": 27.9, "LDA": 25.8, "HSE06": 26.7}], "agreement": {"margin": 0.3, "all methods": {"on_each_member's_sign": {"agree": 3, "disagree": 0}, "on_each_pair's_order": {"agree": 3, "disagree": 0}}, "r²SCAN against r²SCAN+rVV10": {"on_each_member's_sign": {"agree": 3, "disagree": 0}, "on_each_pair's_order": {"agree": 3, "disagree": 0}, "mean_difference": 1.07, "mean_absolute_difference_as_percent_of_the_mean_size": 4.4, "mean_absolute_difference_in_changes_between_members_as_percent_of_their_mean_size": 5.0}, "PBEsol against r²SCAN+rVV10": {"on_each_member's_sign": {"agree": 3, "disagree": 0}, "on_each_pair's_order": {"agree": 3, "disagree": 0}, "mean_difference": 1.4, "mean_absolute_difference_as_percent_of_the_mean_size": 5.7, "mean_absolute_difference_in_changes_between_members_as_percent_of_their_mean_size": 0.0}, "LDA against r²SCAN+rVV10": {"on_each_member's_sign": {"agree": 3, "disagree": 0}, "on_each_pair's_order": {"agree": 3, "disagree": 0}, "mean_difference": -0.367, "mean_absolute_difference_as_percent_of_the_mean_size": 1.5, "mean_absolute_difference_in_changes_between_members_as_percent_of_their_mean_size": 17.5}, "HSE06 against r²SCAN+rVV10": {"on_each_member's_sign": {"agree": 3, "disagree": 0}, "on_each_pair's_order": {"agree": 3, "disagree": 0}, "mean_difference": 0.167, "mean_absolute_difference_as_percent_of_the_mean_size": 0.7, "mean_absolute_difference_in_changes_between_members_as_percent_of_their_mean_size": 2.5}}}, {"quantity": "the polar phase's e33, in C/m²", "methods_and_checks": ["DFT, for one domain at 0 K, from structures that the learned potential PET-MAD proposed. Each functional has its own relaxations. Signs are for an axis along the polarisation, as counted from the fluorite structure. This quantity wasn't checked against measurements in HfO2 or ZrO2."], "members": [{"member": "Hf0.5Zr0.5O2", "r²SCAN+rVV10": -1.59, "r²SCAN": -1.46, "PBEsol": -1.49, "LDA": -1.7, "HSE06": -1.44}, {"member": "HfO2", "r²SCAN+rVV10": -1.49, "r²SCAN": -1.38, "PBEsol": -1.42, "LDA": -1.57, "HSE06": -1.4}, {"member": "ZrO2", "r²SCAN+rVV10": -1.76, "r²SCAN": -1.64, "PBEsol": -1.64, "LDA": -1.87, "HSE06": -1.57}], "agreement": {"margin": 0.015, "all methods": {"on_each_member's_sign": {"agree": 3, "disagree": 0}, "on_each_pair's_order": {"agree": 3, "disagree": 0}}, "r²SCAN against r²SCAN+rVV10": {"on_each_member's_sign": {"agree": 3, "disagree": 0}, "on_each_pair's_order": {"agree": 3, "disagree": 0}, "mean_difference": 0.12, "mean_absolute_difference_as_percent_of_the_mean_size": 7.4, "mean_absolute_difference_in_changes_between_members_as_percent_of_their_mean_size": 7.4}, "PBEsol against r²SCAN+rVV10": {"on_each_member's_sign": {"agree": 3, "disagree": 0}, "on_each_pair's_order": {"agree": 3, "disagree": 0}, "mean_difference": 0.0967, "mean_absolute_difference_as_percent_of_the_mean_size": 6.0, "mean_absolute_difference_in_changes_between_members_as_percent_of_their_mean_size": 18.5}, "LDA against r²SCAN+rVV10": {"on_each_member's_sign": {"agree": 3, "disagree": 0}, "on_each_pair's_order": {"agree": 3, "disagree": 0}, "mean_difference": -0.1, "mean_absolute_difference_as_percent_of_the_mean_size": 6.2, "mean_absolute_difference_in_changes_between_members_as_percent_of_their_mean_size": 11.1}, "HSE06 against r²SCAN+rVV10": {"on_each_member's_sign": {"agree": 3, "disagree": 0}, "on_each_pair's_order": {"agree": 3, "disagree": 0}, "mean_difference": 0.143, "mean_absolute_difference_as_percent_of_the_mean_size": 8.9, "mean_absolute_difference_in_changes_between_members_as_percent_of_their_mean_size": 37.0}}}, {"quantity": "the polar phase's d33 with its plane clamped, in pm/V", "methods_and_checks": ["DFT, for one domain at 0 K, from structures that the learned potential PET-MAD proposed. Each functional has its own relaxations. Signs are for an axis along the polarisation, as counted from the fluorite structure. This quantity wasn't checked against measurements in HfO2 or ZrO2."], "members": [{"member": "Hf0.5Zr0.5O2", "r²SCAN+rVV10": -4.48, "r²SCAN": -4.06, "PBEsol": -4.36, "LDA": -4.84, "HSE06": -3.88}, {"member": "HfO2", "r²SCAN+rVV10": -4.02, "r²SCAN": -3.68, "PBEsol": -3.97, "LDA": -4.29, "HSE06": -3.66}, {"member": "ZrO2", "r²SCAN+rVV10": -5.16, "r²SCAN": -4.72, "PBEsol": -4.92, "LDA": -5.51, "HSE06": -4.3}], "agreement": {"margin": 0.05, "all methods": {"on_each_member's_sign": {"agree": 3, "disagree": 0}, "on_each_pair's_order": {"agree": 3, "disagree": 0}}, "r²SCAN against r²SCAN+rVV10": {"on_each_member's_sign": {"agree": 3, "disagree": 0}, "on_each_pair's_order": {"agree": 3, "disagree": 0}, "mean_difference": 0.4, "mean_absolute_difference_as_percent_of_the_mean_size": 8.8, "mean_absolute_difference_in_changes_between_members_as_percent_of_their_mean_size": 8.8}, "PBEsol against r²SCAN+rVV10": {"on_each_member's_sign": {"agree": 3, "disagree": 0}, "on_each_pair's_order": {"agree": 3, "disagree": 0}, "mean_difference": 0.137, "mean_absolute_difference_as_percent_of_the_mean_size": 3.0, "mean_absolute_difference_in_changes_between_members_as_percent_of_their_mean_size": 16.7}, "LDA against r²SCAN+rVV10": {"on_each_member's_sign": {"agree": 3, "disagree": 0}, "on_each_pair's_order": {"agree": 3, "disagree": 0}, "mean_difference": -0.327, "mean_absolute_difference_as_percent_of_the_mean_size": 7.2, "mean_absolute_difference_in_changes_between_members_as_percent_of_their_mean_size": 7.9}, "HSE06 against r²SCAN+rVV10": {"on_each_member's_sign": {"agree": 3, "disagree": 0}, "on_each_pair's_order": {"agree": 3, "disagree": 0}, "mean_difference": 0.607, "mean_absolute_difference_as_percent_of_the_mean_size": 13.3, "mean_absolute_difference_in_changes_between_members_as_percent_of_their_mean_size": 43.9}}}, {"quantity": "the tetragonal phase's mean static permittivity", "methods_and_checks": ["DFT, for one domain at 0 K, from structures that the learned potential PET-MAD proposed. Each functional has its own relaxations. Against measurements, the static permittivity of stress-free cells in r²SCAN+rVV10 had errors of −31 to +145% (8 values) in HfO2 and its alloys and −11 to +27% (6 values) in ZrO2 and its alloys."], "members": [{"member": "Hf0.5Zr0.5O2", "note": "In every method the tetragonal cell has distorted with the cell's own period, and only 38 to 52% of the Hf and Zr that could have eight bonds keep them. That can halve its permittivity.", "r²SCAN+rVV10": 37.7, "r²SCAN": 40.7, "PBEsol": 39.6, "LDA": 38.0, "HSE06": 42.2}, {"member": "HfO2", "note": "In every method the tetragonal cell has distorted with the cell's own period, and only 31 to 41% of the Hf and Zr that could have eight bonds keep them. That can halve its permittivity.", "r²SCAN+rVV10": 29.5, "r²SCAN": 30.3, "PBEsol": 32.6, "LDA": 31.1, "HSE06": 29.3}, {"member": "ZrO2", "note": "In r²SCAN, PBEsol and HSE06 the tetragonal cell has distorted with the cell's own period, and only 31 to 69% of the Hf and Zr that could have eight bonds keep them. That can halve its permittivity. The other methods are in a less distorted form.", "r²SCAN+rVV10": 48.8, "r²SCAN": 52.0, "PBEsol": 43.9, "LDA": 44.1, "HSE06": 38.0}], "agreement": {"margin": 0.4, "all methods": {"on_each_member's_sign": {"agree": 3, "disagree": 0}, "on_each_pair's_order": {"agree": 2, "disagree": 1}}, "r²SCAN against r²SCAN+rVV10": {"on_each_member's_sign": {"agree": 3, "disagree": 0}, "on_each_pair's_order": {"agree": 3, "disagree": 0}, "mean_difference": 2.33, "mean_absolute_difference_as_percent_of_the_mean_size": 6.0, "mean_absolute_difference_in_changes_between_members_as_percent_of_their_mean_size": 12.4}, "PBEsol against r²SCAN+rVV10": {"on_each_member's_sign": {"agree": 3, "disagree": 0}, "on_each_pair's_order": {"agree": 3, "disagree": 0}, "mean_difference": 0.0333, "mean_absolute_difference_as_percent_of_the_mean_size": 8.5, "mean_absolute_difference_in_changes_between_members_as_percent_of_their_mean_size": 41.5}, "LDA against r²SCAN+rVV10": {"on_each_member's_sign": {"agree": 3, "disagree": 0}, "on_each_pair's_order": {"agree": 3, "disagree": 0}, "mean_difference": -0.933, "mean_absolute_difference_as_percent_of_the_mean_size": 5.7, "mean_absolute_difference_in_changes_between_members_as_percent_of_their_mean_size": 32.6}, "HSE06 against r²SCAN+rVV10": {"on_each_member's_sign": {"agree": 3, "disagree": 0}, "on_each_pair's_order": {"agree": 2, "disagree": 1}, "mean_difference": -2.17, "mean_absolute_difference_as_percent_of_the_mean_size": 13.4, "mean_absolute_difference_in_changes_between_members_as_percent_of_their_mean_size": 79.3}}}, {"quantity": "the monoclinic phase's mean static permittivity", "methods_and_checks": ["DFT, for one domain at 0 K, from structures that the learned potential PET-MAD proposed. Each functional has its own relaxations. Against measurements, the static permittivity of stress-free cells in r²SCAN+rVV10 had errors of −31 to +145% (8 values) in HfO2 and its alloys and −11 to +27% (6 values) in ZrO2 and its alloys."], "members": [{"member": "Hf0.5Zr0.5O2", "r²SCAN+rVV10": 19.8, "r²SCAN": 20.4, "PBEsol": 20.7, "LDA": 19.5, "HSE06": 20.0}, {"member": "HfO2", "r²SCAN+rVV10": 18.5, "r²SCAN": 19.2, "PBEsol": 19.5, "LDA": 18.6, "HSE06": 18.7}, {"member": "ZrO2", "r²SCAN+rVV10": 21.0, "r²SCAN": 21.6, "PBEsol": 21.9, "LDA": 20.6, "HSE06": 20.9}], "agreement": {"margin": 0.2, "all methods": {"on_each_member's_sign": {"agree": 3, "disagree": 0}, "on_each_pair's_order": {"agree": 3, "disagree": 0}}, "r²SCAN against r²SCAN+rVV10": {"on_each_member's_sign": {"agree": 3, "disagree": 0}, "on_each_pair's_order": {"agree": 3, "disagree": 0}, "mean_difference": 0.633, "mean_absolute_difference_as_percent_of_the_mean_size": 3.2, "mean_absolute_difference_in_changes_between_members_as_percent_of_their_mean_size": 4.0}, "PBEsol against r²SCAN+rVV10": {"on_each_member's_sign": {"agree": 3, "disagree": 0}, "on_each_pair's_order": {"agree": 3, "disagree": 0}, "mean_difference": 0.933, "mean_absolute_difference_as_percent_of_the_mean_size": 4.7, "mean_absolute_difference_in_changes_between_members_as_percent_of_their_mean_size": 4.0}, "LDA against r²SCAN+rVV10": {"on_each_member's_sign": {"agree": 3, "disagree": 0}, "on_each_pair's_order": {"agree": 3, "disagree": 0}, "mean_difference": -0.2, "mean_absolute_difference_as_percent_of_the_mean_size": 1.3, "mean_absolute_difference_in_changes_between_members_as_percent_of_their_mean_size": 20.0}, "HSE06 against r²SCAN+rVV10": {"on_each_member's_sign": {"agree": 3, "disagree": 0}, "on_each_pair's_order": {"agree": 3, "disagree": 0}, "mean_difference": 0.1, "mean_absolute_difference_as_percent_of_the_mean_size": 0.8, "mean_absolute_difference_in_changes_between_members_as_percent_of_their_mean_size": 12.0}}}]}